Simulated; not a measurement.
{"material": "amorphous Hf₅₃Al₃₉Nb₈ oxide", "nominal_atomic_percent": {"Al": 13.71, "Hf": 18.63, "Nb": 2.81, "O": 64.85}, "how_its_cells_were_made": "The learned potential PET-MAD-S 1.6 cooled 6 melts of about 97 atoms (starting temperature 3600 to 4400 K) at 79 to 97 K/ps, with its pressure corrected to DFT's, to 45% of their starting temperature, and then to 300 K in a few ps. VASP, in r²SCAN+rVV10 without spin, then relaxed each glass's atoms and volume at 0 K. Springs kept the hot anions from pairing. So fast a quench leaves more disorder than a real glass has, and the composition may really crystallise or unmix.", "cell": "Number 2 of 6. One cell's values scatter about the glass's.", "atoms_in_the_cell": {"Al": 14, "Hf": 19, "Nb": 2, "O": 64}, "structure": {"method": "A learned potential's quench, last relaxed in r²SCAN+rVV10 by our DFT code.", "cubic_cell_side_angstrom": 10.514, "positions_angstrom": {"Al": [[6.63, 3.38, 9.71], [1.05, 3.34, 2.33], [0.83, 0.09, 10.01], [4.7, 6.39, 6.87], [4.07, 10.05, 0.4], [8.65, 1.4, 9.54], [1.0, 8.78, 6.84], [9.52, 9.93, 1.35], [7.39, 7.36, 7.96], [7.01, 9.65, 3.15], [7.89, 5.67, 0.11], [7.03, 8.49, 0.2], [7.51, 1.84, 4.53], [0.56, 5.82, 1.56]], "Hf": [[0.26, 3.81, 9.44], [5.21, 1.95, 6.54], [3.23, 6.23, 9.77], [2.67, 4.11, 6.86], [3.4, 1.59, 3.07], [7.49, 4.33, 7.13], [5.07, 6.98, 2.28], [8.45, 5.0, 2.97], [5.57, 4.38, 4.32], [0.09, 2.76, 5.09], [10.27, 7.35, 9.58], [1.97, 8.88, 2.15], [4.96, 8.99, 8.15], [9.92, 8.2, 4.17], [3.96, 9.48, 4.91], [6.32, 2.33, 1.73], [2.4, 0.78, 7.6], [10.3, 5.84, 6.34], [8.31, 10.21, 6.42]], "Nb": [[3.3, 2.48, 10.16], [2.3, 6.13, 4.16]], "O": [[4.12, 3.43, 5.57], [0.29, 4.08, 0.91], [7.85, 9.38, 1.51], [8.13, 9.08, 4.34], [6.02, 5.42, 6.15], [6.67, 6.95, 0.91], [5.03, 3.16, 10.51], [1.19, 4.66, 5.24], [0.99, 7.33, 5.36], [7.31, 3.3, 3.37], [9.23, 6.16, 1.52], [3.07, 7.87, 3.77], [2.42, 2.5, 1.35], [4.24, 5.91, 0.83], [0.43, 7.37, 7.77], [0.84, 7.21, 2.76], [6.72, 0.69, 5.73], [3.37, 8.09, 8.96], [5.71, 7.06, 8.29], [1.57, 2.29, 3.69], [2.7, 10.24, 3.36], [1.07, 9.91, 8.35], [9.13, 1.39, 5.12], [7.07, 0.9, 3.03], [9.81, 0.81, 0.29], [10.48, 8.96, 0.22], [4.39, 0.98, 4.71], [7.09, 4.99, 9.1], [7.19, 1.77, 10.45], [3.6, 2.53, 7.92], [3.67, 0.61, 9.47], [9.54, 5.52, 9.66], [1.76, 4.97, 2.67], [2.12, 10.24, 0.67], [7.03, 8.93, 7.29], [2.26, 9.78, 6.11], [1.34, 1.79, 9.34], [6.71, 3.1, 5.59], [6.38, 2.8, 8.03], [9.98, 3.62, 3.29], [2.44, 4.12, 9.74], [10.47, 9.64, 2.79], [4.82, 3.08, 2.9], [5.5, 8.83, 3.39], [6.61, 5.84, 3.32], [0.88, 4.78, 7.77], [4.55, 8.09, 6.27], [5.68, 9.41, 10.08], [4.11, 5.65, 3.56], [9.26, 4.02, 6.12], [1.46, 2.22, 6.51], [7.39, 4.15, 0.99], [4.64, 0.88, 1.49], [8.74, 0.33, 8.2], [9.07, 2.97, 8.91], [3.85, 5.32, 8.06], [3.21, 5.9, 5.86], [4.4, 0.12, 7.07], [1.35, 6.58, 0.12], [3.82, 8.49, 1.31], [10.03, 9.2, 5.97], [8.46, 6.27, 7.15], [8.19, 7.79, 9.53], [9.29, 6.25, 4.4]]}}, "density": {"method": "The volume that VASP's r²SCAN+rVV10 gave after the learned potential's quench.", "known_error": "It was 4% from the measured density (root mean square) in 45 oxide glasses and dense films.", "g_per_cm3": 7.11}, "thermal_conductivity": {"method": "Calculated by the harmonic theory of Allen and Feldman, in r²SCAN+rVV10 without spin, by our plane-wave PAW DFT code. That relaxed the cell's atoms again at its volume, to 0.003 eV/Å, and found its force constants by perturbation theory, at 500 eV and Γ. They were interpolated to 4×4×4 wavevectors, with the long-ranged forces of the Born charges. A mode's diffusivity sums its couplings to the others by the heat flux, and we gave that sum's delta function a Gaussian's standard deviation of 1.3 meV, which is four spacings of the lower half of the modes. The modes have Bose–Einstein statistics, and the structure is frozen at every temperature. Anharmonicity, the long free paths of sound waves, any electrons' heat and a film's interfaces are left out.", "known_error": "It usually reads low, and it failed its check on films. For about 55 bulk oxide glasses at room temperature, it gave a median 0.8 of the measured value, and 0.65 to 1.1 for eight in ten. About a quarter of those were measured as diffusivities, which we multiplied by our own heat capacities. For 19 oxide and nitride films the median was 0.8 too, but that range was 0.5 to 1.6, and it predicted the changes between one laboratory's films no better than assuming none. In–Zn and In–Ga–Zn oxides read 0.45 to 0.75, and no oxide of Hf or Zr could be checked. Other temperatures are nearly unchecked, and the cold values can be much lower still, as Si₃N₄'s was at 100 K.", "at_300_k_w_per_m_k": 0.892, "along_x_y_and_z_at_300_k_w_per_m_k": [0.877, 0.867, 0.931], "by_temperature_w_per_m_k": {"100 K": 0.388, "150 K": 0.563, "200 K": 0.704, "250 K": 0.812, "300 K": 0.892, "400 K": 0.995, "500 K": 1.06, "600 K": 1.09}}, "dielectric_response": {"method": "Perturbation theory in r²SCAN+rVV10 by our DFT code, on a shifted 2×2×2 mesh, with the ions' part from the harmonic modes at Γ. One soft mode can dominate that part in a cell.", "known_error": "These weren't themselves checked against measurements. In 356 oxide cells both constants were a median 2% above those of a method in VASP, whose static constant erred by about 25% against measured oxides. That one was 1.6 to 1.8 times too high for five of nine films with much La or Zr, and only 0.4 to 0.6 of the four highest measured constants, those of Nb₂O₅, SrTa₂O₆, LaLuO₃ and a bismuth borate.", "electronic_dielectric_constant": 3.88, "static_dielectric_constant": 15.3, "mean_born_charges_e": {"Al": 3.02, "Hf": 4.87, "Nb": 5.84, "O": -2.29}}, "run_times": ["r²SCAN+rVV10 relaxation, perturbation theory with a field and Allen–Feldman sums in our DFT code (99 atoms): 514 s on 16 vCPUs (AMD EPYC)."]}